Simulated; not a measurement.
{"formula": "Cs2CaZn3F12", "space_group": "R-3m", "property": "band gap", "method": {"name": "HSE06, without phonons or spin–orbit coupling", "program": "The DFT code, with its own PAW data", "known_error": "We have no test on such magnets, and in our tests on 44 magnetic insulators of 3d metals HSE06 missed the measured gap by 0.7 eV on average."}, "notes": ["The remaining notes are on the crystal's structure and ground state.", "Without a U, r²SCAN can turn an insulating oxide or halide with moments into a metal.", "r²SCAN can give a metal moments that are too large, or that the real one lacks, and can choose the wrong order."], "caution": "The crystal's structure or ground state is in some doubt; see the notes after the results.", "structure": {"cell": {"a": 7.465, "c": 18.015}, "sites": [["Cs", "6c", 0, 0, 0.3856], ["Ca", "3a", 0, 0, 0], ["Zn", "9d", 0.5, 0, 0.5], ["F", "18h", 0.1281, 0.8719, 0.173], ["F", "18h", 0.1525, 0.8475, 0.9391]], "relaxed_in": "r²SCAN", "starting_structure": "a calculated one from the Alexandria database"}, "values": {"band_gap_eV": 0.14, "gap_type": null, "least_direct_gap_eV": null, "sizes_of_the_largest_moments_within_atomic_spheres_μB": {"Zn": 0.25, "F": 0.16}}, "ground_state": {"method": "r²SCAN", "program": "dft", "energy_above_hull_meV_per_atom": 24, "band_gap_eV": 0.0, "magnetic_order": "ferromagnetic", "kind_of_order_is_decided_in_this_method": false}, "notes_on_the_results": {"notes": ["By itself the majority spin has a gap of 7.79 eV, and the minority spin one of 0.14.", "The band edges were sought over the whole zone, but the least direct gap wasn't.", "HSE06's state is the lowest that the DFT code found in a search among other orbitals, spin states and valences, in the ground state's cell and magnetic order.", "It lies 0.5 meV per atom below the state that HSE06 reaches without a search, which has no gap.", "So the result hangs on a very small difference in energy.", "Its electrons have less symmetry than the structure, which wasn't relaxed in that state.", "A distortion would probably widen the gap.", "The search can miss a lower state, and doesn't try orders of the charges or orbitals that need a larger cell.", "The gap is from a k-mesh of 64 points, and changes by under 1% on one of 216.", "The remaining notes are on the crystal's structure and ground state.", "The magnetic order is undecided, since the lowest states are too close to rank with confidence.", "The ground state's Fermi level lies about 0.5 eV below a gap of about 5.8 eV, with 2 holes between them for every 18 atoms."]}, "run_times": {"this_property": ["HSE06 single point (18 atoms, 4×4×4 k-mesh, spin-polarised): 3.6 min on 16 vCPUs (Intel Xeon).", "HSE06 search for a lower state of the electrons (18 atoms, 4×4×4 k-mesh, spin-polarised): 26 min on 16 vCPUs (Intel Xeon).", "HSE06 single point with a search for the band edges (18 atoms, 4×4×4 k-mesh, spin-polarised): 3.2 min on 16 vCPUs (Intel Xeon).", "HSE06 single point with a search for the band edges, on a denser k-mesh (18 atoms, 6×6×6 k-mesh, spin-polarised): 9.6 min on 16 vCPUs (Intel Xeon).", "Together these used 11 vCPU-hours."]}}